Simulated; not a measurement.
{"formula": "Ca2LaNbO6", "space_group": "R3", "property": "point defect", "of": {"defect": "La on Nb's site"}, "method": {"name": "HSE06 supercell at one k-point, with the atoms held where r²SCAN left them after a search in PBEsol, and corrected for its size", "program": "VASP 6.6.1, with our DFT code for the band gap and the permittivities, and pydefect 0.10.1 for the correction", "known_error": "This sort of defect wasn't checked systematically, but donors' levels deeper than 0.1 eV were 0.3 eV from measured ones on average, and anion vacancies' 0.5 eV; it binds localised holes less deeply than our study in r²SCAN, by up to 2 eV in the widest gaps."}, "notes": ["Charges from 0 to −2 were calculated, in a supercell of 60 atoms whose images lie 10.1 Å apart. There, at one mean-value k-point, away from Γ, VASP relaxed twelve defect structures with PBEsol, and then, with r²SCAN, the best at each charge that the defect held. A relaxation stops, often at its first step in the second functional, once it is predicted to gain under 4 meV more in the first or 8 meV in the second, and that gain is counted. One that runs out of steps may have up to 50 meV left. The size correction (after Kumagai and Oba) uses a static permittivity of 21.", "Where La has a partly filled d or f shell, its levels are less sure, since its structures and spins come from semilocal functionals, and a hybrid too can misplace such a shell.", "Only the nearest neighbours are listed, so longer bonds may be left out.", "In such a compound of Nb, HSE06's gap may be too wide as well as too narrow, and the levels' depths err with it.", "The remaining notes are on the crystal's structure and ground state.", "The crystal lies 60 meV per atom above another structure of this formula, one built by analogy with a form of Ca₂NdNbO₆, in space group Pc.", "In a wide-gap oxide of Ti, V, Nb, Ta, Mo or W, the gap in r²SCAN is typically 0 to 15% below the measured edge of absorption, by our tests."], "values": {"host_band_gap_eV": 5.32, "stable_charges": [0, -1, -2], "further_charges_may_be_stable": true, "transition_levels": [{"charges": "0/-1", "above_valence_band_eV": null, "below_conduction_band_eV": null}, {"charges": "-1/-2", "above_valence_band_eV": 0.98, "below_conduction_band_eV": 4.34}]}, "structure": {"cell": {"a": 5.771, "c": 14.967}, "sites": [["Ca", "3a", 0, 0, 0], ["Ca", "3a", 0, 0, 0.4956], ["La", "3a", 0, 0, 0.2241], ["Nb", "3a", 0, 0, 0.71], ["O", "9b", 0.0163, 0.3926, 0.4383], ["O", "9b", 0.066, 0.6712, 0.2839]], "relaxed_in": "r²SCAN", "starting_structure": "a calculated one from the Alexandria database"}, "ground_state": {"method": "r²SCAN", "program": "our DFT code", "energy_above_hull_meV_per_atom": 60, "magnetic_order": "none"}, "notes_on_the_results": {"notes": ["VASP then ran HSE06 on three of the defect's structures and on the perfect cell, with the atoms held. Those are the states that were stable in r²SCAN or might become so, with any other spin that lay lowest in PBEsol but that neither of the two could hold, and the hybrid hasn't tested any other charge. The valence-band top is the perfect cell's highest level, moved by r²SCAN's step from its k-point to the true top, and the gap of 5.3 eV is HSE06's by our DFT code.", "As the Fermi level rises through the gap, the defect's charge goes from 0 to −1, then −2. (0/−1) isn't settled: at a charge of 0, a further hole may well be held like the one before it, but this method can't show by how much. (−1/−2) lies 0.98 eV above the valence-band top and 4.34 eV below the conduction-band bottom. It isn't known whether the defect can turn positive.", "Counting from the valence-band top, the study from r²SCAN's energies, in the same gap, has (0/−1) not settled; (−1/−2) at 1.39 eV. That study's energy at a charge of −1 isn't plain r²SCAN's, whose self-interaction tends to spread a carrier. The trapped hole's energy is taken from its orbital, as calculated in the same structure without that carrier.", "At a charge of −2, it has 6 O at 2.33 to 2.44 Å, where Nb had 6 O at 1.95 to 2.09 Å. At a charge of −1, with one unpaired electron and 89% of the atoms' spin on two O, it has 6 O at 2.28 to 2.51 Å, where Nb had 6 O at 1.95 to 2.09 Å, and one O atom has moved 0.7 Å off its site.", "With self-interaction taken out, the study in r²SCAN traps a hole 1.39 eV from the valence-band top, at a charge of −1. Methods can differ by half an eV or more on such a carrier, even on one structure."]}, "run_times": {"this_property": ["Our DFT code, r²SCAN single point (10 atoms, 4×4×4 k-mesh): 8 s on 4 vCPUs (AMD EPYC).", "Our DFT code, HSE06 single point with band energies (10 atoms, 50 k-points, bands at 6 k-points): 46 s on 16 vCPUs (AMD EPYC).", "Our DFT code, r²SCAN single point with band energies (10 atoms, 5×5×5 k-mesh, bands at 4 k-points): 9 s on 4 vCPUs (AMD EPYC).", "Our DFT code, r²SCAN DFPT Γ-point phonons, permittivity and Born charges with their ground state (10 atoms, 4×4×4 k-mesh, further k-points of its own for the field's response): 19 s on 16 vCPUs (AMD EPYC).", "pydefect, finite-size charge corrections, 19 runs: 2 to 4 s each on 4 vCPUs, summing to 45 s.", "Its runs, timed or not, include those on the perfect crystal, and the semilocal search for the defect's structures."]}}